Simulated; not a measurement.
{"formula": "LiCu3HfS4", "space_group": "P-43m", "property": "spin–orbit splittings at the band edges", "method": {"name": "r²SCAN with spin–orbit coupling", "program": "dft", "known_error": "In our tests on 11 semiconductors with no atom heavier than tellurium, r²SCAN's split-off energies were typically 5% under the measured ones (in Carrier and Wei, arXiv:cond-mat/0403409), while its gaps are usually too narrow, and its spin splittings have had only one test against measurement (Sakano et al., arXiv:1205.3005)."}, "notes": ["The bands, and so the gap, were made self-consistent with spin–orbit coupling, with no atom moved.", "The remaining notes are on the crystal's structure and ground state.", "r²SCAN puts Cu's and Ag's filled d levels too high, so such a compound's gap is typically 0.6 to 1.1 eV too narrow, and can close."], "structure": {"cell": {"a": 5.578}, "sites": [["Li", "1a", 0, 0, 0], ["Cu", "3c", 0, 0.5, 0.5], ["Hf", "1b", 0.5, 0.5, 0.5], ["S", "4e", 0.2543, 0.2543, 0.2543]], "relaxed_in": "r²SCAN", "starting_structure": "a calculated one from the Open Quantum Materials Database"}, "values": {"r²SCAN_gap_without_the_coupling_eV": 2.24, "r²SCAN_gap_with_the_coupling_eV": 2.17, "valence_top_at": "Γ", "conduction_bottom_at": "Γ", "valence_split_off_energy_eV": 0.096, "valence_spin_splitting_meV": 0, "valence_spin_splitting_coefficient_α_eV_Å": "under 0.05", "conduction_spin_splitting_meV": 0, "conduction_spin_splitting_coefficient_α_eV_Å": "under 0.05"}, "ground_state": {"method": "r²SCAN", "program": "dft", "energy_above_hull_meV_per_atom": 50, "magnetic_order": "none"}, "notes_on_the_results": {"notes": ["Without the coupling, the valence edge at Γ is a threefold level. With it, the edge there is twofold, counting spins, and a fourfold level lies 96 meV lower, which is the split-off energy. The coupling has the reverse of its sign in p orbitals, so papers often give this energy a minus sign.", "Without the coupling, the conduction edge isn't a threefold level that lies clear of the other bands, so it gets no split-off energy.", "Spins at the valence edge: the band's two branches lie within 1 meV of each other. Near Γ they have no splitting that is linear in k, or one with a coefficient under 0.05 eV Å.", "Spins at the conduction edge: the band's two branches lie within 1 meV of each other. Near Γ they have no splitting that is linear in k, or one with a coefficient under 0.05 eV Å."]}, "run_times": {"this_property": ["r²SCAN+SOC single point with band energies (9 atoms, 54 k-points, with a search for the band edges over many further k-points): 22 s on 16 vCPUs (Intel Xeon)."]}}